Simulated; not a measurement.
{"material": "amorphous Al₅₃La₃₈Zr₉ oxide", "nominal_atomic_percent": {"Al": 20.83, "La": 14.93, "O": 60.71, "Zr": 3.54}, "how_its_cells_were_made": "The learned potential PET-MAD-S 1.6 cooled 6 melts of about 100 atoms (starting temperature 3700 to 4100 K) at 80 to 91 K/ps, with its pressure corrected to DFT's, to 45% of their starting temperature, and then to 300 K in a few ps. VASP, in r²SCAN+rVV10 without spin, then relaxed each glass's atoms and volume at 0 K. Springs kept the hot anions from pairing. So fast a quench leaves more disorder than a real glass has, and the composition may really crystallise or unmix.", "cell": "Number 4 of 6. One cell's values scatter about the glass's.", "atoms_in_the_cell": {"Al": 21, "La": 15, "O": 60, "Zr": 3}, "structure": {"method": "A learned potential's quench, last relaxed in r²SCAN+rVV10 by our DFT code.", "cubic_cell_side_angstrom": 11.145, "positions_angstrom": {"Al": [[0.2, 1.05, 1.31], [10.62, 10.16, 8.19], [10.59, 8.13, 2.85], [9.17, 1.78, 10.4], [1.4, 1.35, 4.03], [0.68, 10.14, 4.99], [9.92, 5.47, 6.11], [3.84, 2.59, 4.28], [5.57, 2.38, 7.93], [8.81, 2.93, 1.68], [4.54, 4.02, 10.54], [8.64, 0.74, 7.76], [10.35, 9.3, 0.27], [10.65, 3.81, 8.62], [11.08, 1.57, 6.49], [2.48, 3.4, 1.52], [7.55, 7.64, 0.15], [1.54, 3.95, 6.24], [2.08, 5.45, 9.11], [6.13, 8.52, 6.71], [3.68, 8.41, 4.48]], "La": [[4.63, 5.44, 6.06], [4.32, 6.01, 2.35], [1.73, 1.6, 9.61], [11.05, 6.07, 0.35], [6.26, 11.08, 9.88], [1.32, 7.34, 6.28], [7.93, 5.77, 3.06], [7.54, 2.65, 5.17], [0.01, 4.24, 3.29], [2.89, 10.36, 1.86], [4.99, 7.63, 9.51], [7.5, 4.83, 8.67], [3.47, 10.64, 6.86], [5.78, 2.26, 1.92], [6.41, 9.54, 2.42]], "O": [[3.14, 6.75, 4.68], [0.63, 2.98, 7.47], [3.0, 8.26, 8.05], [0.8, 4.35, 9.71], [3.39, 8.85, 10.95], [1.56, 0.21, 0.39], [6.75, 7.24, 1.7], [7.4, 8.63, 5.52], [8.96, 10.09, 7.46], [3.26, 2.91, 0.01], [9.88, 7.17, 6.26], [5.51, 2.24, 4.32], [5.71, 9.53, 8.16], [1.28, 6.93, 9.68], [7.04, 6.48, 10.1], [0.66, 11.08, 3.2], [7.92, 2.05, 0.48], [9.57, 4.45, 1.34], [5.97, 6.86, 7.4], [1.68, 4.98, 1.6], [3.12, 1.05, 3.89], [0.57, 2.66, 4.95], [9.3, 1.8, 6.45], [4.26, 8.58, 2.84], [9.76, 5.05, 7.78], [1.33, 2.26, 2.25], [4.8, 8.94, 5.66], [5.75, 5.59, 4.03], [4.1, 1.45, 8.07], [5.74, 3.19, 9.53], [2.14, 10.71, 8.73], [3.7, 3.55, 2.79], [6.9, 1.23, 7.62], [9.17, 3.13, 9.28], [3.11, 3.53, 5.55], [10.32, 6.43, 2.8], [7.51, 0.4, 3.19], [10.78, 0.74, 8.13], [8.49, 0.43, 9.54], [9.98, 1.9, 2.53], [3.75, 5.37, 9.71], [6.66, 9.14, 11.01], [2.25, 5.25, 7.36], [7.61, 3.41, 2.86], [9.02, 9.03, 3.06], [10.81, 1.94, 11.0], [0.05, 8.54, 4.42], [0.28, 9.38, 6.83], [1.25, 0.52, 5.78], [5.11, 0.06, 1.26], [2.36, 9.44, 4.93], [5.33, 4.54, 0.86], [0.43, 5.18, 5.51], [10.02, 10.8, 5.0], [10.98, 9.45, 9.77], [6.12, 3.76, 6.93], [10.03, 10.82, 1.11], [8.89, 4.68, 4.97], [9.26, 7.9, 0.2], [0.39, 8.48, 1.36]], "Zr": [[9.3, 8.97, 5.72], [1.94, 8.92, 9.64], [9.4, 11.09, 3.1]]}}, "density": {"method": "The volume that VASP's r²SCAN+rVV10 gave after the learned potential's quench.", "known_error": "It was 4% from the measured density (root mean square) in 45 oxide glasses and dense films.", "g_per_cm3": 4.66}, "thermal_conductivity": {"method": "Calculated by the harmonic theory of Allen and Feldman, in r²SCAN+rVV10 without spin, by our plane-wave PAW DFT code. That relaxed the cell's atoms again at its volume, to 0.003 eV/Å, and found its force constants by perturbation theory, at 500 eV and Γ. They were interpolated to 4×4×4 wavevectors, with the long-ranged forces of the Born charges. A mode's diffusivity sums its couplings to the others by the heat flux, and we gave that sum's delta function a Gaussian's standard deviation of 1.2 meV, which is four spacings of the lower half of the modes. The modes have Bose–Einstein statistics, and the structure is frozen at every temperature. Anharmonicity, the long free paths of sound waves, any electrons' heat and a film's interfaces are left out.", "known_error": "It usually reads low, and it failed its check on films. For about 55 bulk oxide glasses at room temperature, it gave a median 0.8 of the measured value, and 0.65 to 1.1 for eight in ten. About a quarter of those were measured as diffusivities, which we multiplied by our own heat capacities. For 19 oxide and nitride films the median was 0.8 too, but that range was 0.5 to 1.6, and it predicted the changes between one laboratory's films no better than assuming none. In–Zn and In–Ga–Zn oxides read 0.45 to 0.75, and no oxide of Hf or Zr could be checked. Other temperatures are nearly unchecked, and the cold values can be much lower still, as Si₃N₄'s was at 100 K.", "at_300_k_w_per_m_k": 0.797, "along_x_y_and_z_at_300_k_w_per_m_k": [0.813, 0.77, 0.808], "by_temperature_w_per_m_k": {"100 K": 0.389, "150 K": 0.546, "200 K": 0.659, "250 K": 0.74, "300 K": 0.797, "400 K": 0.869, "500 K": 0.91, "600 K": 0.935}}, "dielectric_response": {"method": "Perturbation theory in r²SCAN+rVV10 by our DFT code, on a shifted 2×2×2 mesh, with the ions' part from the harmonic modes at Γ. One soft mode can dominate that part in a cell.", "known_error": "These weren't themselves checked against measurements. In 356 oxide cells both constants were a median 2% above those of a method in VASP, whose static constant erred by about 25% against measured oxides. That one was 1.6 to 1.8 times too high for five of nine films with much La or Zr, and only 0.4 to 0.6 of the four highest measured constants, those of Nb₂O₅, SrTa₂O₆, LaLuO₃ and a bismuth borate.", "electronic_dielectric_constant": 3.43, "static_dielectric_constant": 15.5, "mean_born_charges_e": {"Al": 2.72, "La": 3.98, "O": -2.16, "Zr": 4.34}}, "run_times": ["r²SCAN+rVV10 relaxation, perturbation theory with a field and Allen–Feldman sums in our DFT code (99 atoms): 715 s on 16 vCPUs (AMD EPYC)."]}